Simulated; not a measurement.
{"formula": "Zr2Co", "space_group": "I4/mcm", "property": "relaxed structure and ground state", "method": {"name": "r²SCAN", "program": "VASP 6.6.1", "in_general": "The crystal is relaxed with density functional theory in VASP, a plane-wave PAW code, using r²SCAN, a meta-GGA functional, with spin. DFT starts from a learned potential's guess (PET-MAD or PET-OMat) where that lies near the starting structure, and from the starting structure too where the guess goes far. A few collinear magnetic orders are tried wherever a moment survives, and the relaxation keeps the starting symmetry unless such an order lowers it. All this is at 0 K, for perfectly ordered crystals, without zero-point energy, spin–orbit coupling, a Hubbard U or long-range dispersion forces. VASP gives the energies, forces and stresses, and our own optimiser moves the atoms and the cell, with the stress corrected for the finite cutoff.", "caveats": ["In our tests r²SCAN made most magnetic metals' net moments too large, a few by over half. A weak moment can be several times too large, and even a large one may not be real.", "r²SCAN puts the magnetic metals Cr, Fe and Co too low in energy beside many of their compounds, so one that has been made can seem unstable, most of all where that element is among its competing phases. In our tests, the formation energies of CoSb, Co₂P, Zr₂Co, HfCo₂, FeGe, FeSi and Cr₃Si lay about 0.1 to 0.2 eV per atom above measured ones, but those of Pt's alloys with Cr or Fe (CrPt₃, FePt, FePt₃ and Fe₃Pt) lay about as far below."]}, "notes": ["r²SCAN puts the magnetic metals Cr, Fe and Co too low in energy beside many of their compounds, so one that has been made can seem unstable, most of all where that element is among its competing phases. In our tests, the formation energies of CoSb, Co₂P, Zr₂Co, HfCo₂, FeGe, FeSi and Cr₃Si lay about 0.1 to 0.2 eV per atom above measured ones, but those of Pt's alloys with Cr or Fe (CrPt₃, FePt, FePt₃ and Fe₃Pt) lay about as far below.", "In our tests r²SCAN made most magnetic metals' net moments too large, a few by over half. A weak moment can be several times too large, and even a large one may not be real."], "structure": {"cell": {"a": 6.317, "c": 5.599}, "sites": [["Zr", "8h", 0.1752, 0.6752, 0], ["Co", "4a", 0, 0, 0.25]], "relaxed_in": "r²SCAN", "starting_structure": "a measured one from the Crystallography Open Database", "before_relaxation": {"space_group": "I4/mcm", "cell": {"a": 6.364, "c": 5.518}, "sites": [["Zr", "8h", 0.1704, 0.6704, 0], ["Co", "4a", 0, 0, 0.25]]}}, "values": {"volume_Å3_per_atom": 18.62, "density_g_per_cm3": 7.17, "formation_energy_eV_per_atom": -0.165, "cohesive_energy_eV_per_atom": 5.52, "band_gap_eV": 0.0, "magnetic_order": "antiferromagnetic", "net_spin_moment_μB_per_formula_unit": 0.0, "largest_atomic_spin_moment_μB": 0.89}, "measured": ["Measured at an unlisted temperature: a = 6.364 Å and c = 5.518 Å (Havinga et al., Journal of the Less-Common Metals 27, 169, 1972; COD 1524514). The relaxed volume is the same. In the measured cell, the relaxed fractional coordinates put every atom within 0.05 Å of its measured place."], "notes_on_the_results": {"notes": ["Relaxed Zr₂Co: space group I4/mcm, 6 atoms in the primitive cell, 18.62 Å³ per atom, 7.17 g/cm³", "Neighbours: Zr has 4 Co at 2.72 Å and 11 Zr at 3.10 to 3.57 Å. Co has 8 Zr at 2.72 Å and 2 Co at 2.80 Å.", "Formation energy: −0.165 eV per atom, from ω-Zr (space group P6/mmm, lower in r²SCAN than its usual form) and ferromagnetic fcc Co (space group Fm-3m, lower in r²SCAN than its usual form).", "Cohesive energy: 5.52 eV per atom, from free atoms. The elements' own are Zr 5.68, Co 4.70. These all leave out spin–orbit coupling, which usually lowers a free atom's energy more than a bound one's, and so would probably lower the crystal's cohesive energy by up to about 0.10 eV per atom.", "Magnetism: antiferromagnetic, with no net moment. Spins are opposed in all of the Co–Co pairs at 2.80 Å. The moments within atomic spheres, whose radii are about 0.4 of each atom's shortest bond and so grow with it, are Co ±0.89 μB.", "This is the lowest state found from ten collinear starts. On the structure relaxed from parallel spins, rougher runs with fewer k-points give the states these energies in meV per Co, by the share of Co–Co pairs that are opposed: this order (all at 2.78 Å and half at 4.46 Å), −23; half at 2.78 Å and none at 4.46 Å (0.6 μB on Co), −2.7; all at 2.78 Å and none at 4.46 Å (0.6 μB on Co), −2.5; half at 2.78 Å and half at 4.46 Å (0.5 μB on Co), −1.8; parallel (0.5 μB on Co), 0. With each relaxed and with the full k-points, this state lies 21 meV per Co below parallel spins. The list leaves out further states, from +3.0 up.", "This order strains the crystal by up to 0.3%, which is averaged out in the structure above.", "Band gap (r²SCAN): none, so it is a metal. The density of states at the Fermi level, averaged over about 0.1 eV, is 0.86 per eV per atom."]}, "run_times": {"this_calculation": ["VASP, r²SCAN single point, 12 runs (light settings): from 88 s (6 atoms, 6×6×6 k-mesh) to 1.8 h (12 atoms, 108 k-points, spin-polarised) on 4 vCPUs, summing to 4.4 h.", "VASP, r²SCAN single point, 5 runs (spin-polarised): from 15 min (12 atoms, 108 k-points, light settings) to 97 min (12 atoms, 240 k-points) on 16 vCPUs, summing to 3.8 h.", "The learned potential PET-OMat, finite-difference Hessian to precondition DFT's relaxation, 2 runs: 8 s (6 atoms) and 8 s (12 atoms) on 4 vCPUs (AMD EPYC).", "VASP, r²SCAN relaxation, 2 runs (spin-polarised, 4 steps): 35 min (6 atoms, 192 k-points) and 65 min (12 atoms, 108 k-points) on 16 vCPUs (Intel Xeon).", "VASP, r²SCAN single point with band energies (12 atoms, 240 k-points, bands at 109 k-points, spin-polarised): 57 min on 16 vCPUs (AMD EPYC).", "Together these used 121 vCPU-hours."]}}